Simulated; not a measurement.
{"formula": "CuSCN", "space_group": "R3m", "property": "surface energy and band edges", "of": {"face": "(1 0 -1 0)", "terminations": ["CuSCN, with CuSCN at 1.09 Å beneath it as cut", "CuSCN, with CuSCN at 1.09 Å beneath it as cut"]}, "method": {"name": "r²SCAN on a slab, with HSE06 for the band edges that are marked so", "program": "dft", "known_error": "In our tests on ten faces, ionisation energies were on average 0.4 eV off in HSE06 and 0.8 in r²SCAN, and up to 1.1 and 1.7 too low (MgO), and seven faces' affinities 0.3 and 0.4 eV off on average, and up to 0.9 and 1.2; the surface energy is untested."}, "notes": ["The band edges are the crystal's own, and leave out the face's states in the gap, which either side may hold.", "The cut breaks 6.4 Cu–S (2.31 Å) bonds per nm², for the two new faces together.", "The slab's two sides end in the same planes, but their atoms may lie differently, so its energy and stress are their means, and any pair of numbers has one for each.", "The slab is bare and stoichiometric. A learned potential (PET-OMat) chose its cut and starting positions, from which r²SCAN relaxed it, with its middle held. A reconstruction may have been missed.", "The remaining notes are on the crystal's structure and ground state.", "r²SCAN puts Cu's and Ag's filled d levels too high, so such a compound's gap is typically 0.6 to 1.1 eV too narrow, and can close."], "structure": {"cell": {"a": 3.788, "c": 16.377}, "sites": [["Cu", "3a", 0, 0, 0], ["C", "3a", 0, 0, 0.1862], ["N", "3a", 0, 0, 0.115], ["S", "3a", 0, 0, 0.2876]], "relaxed_in": "r²SCAN", "starting_structure": "a calculated one from the Materials Project", "slab": {"atoms": 60, "thickness_A": 16.4, "surface_cell": {"a": 3.79, "b": 16.38, "gamma": 90.0}}}, "values": {"mean_surface_energy_J_per_m2": 0.26, "ionisation_energy_eV": [5.0, 5.15], "electron_affinity_eV": [2.61, 2.76], "ionisation_energy_hse06_eV": [5.63, 5.81], "electron_affinity_hse06_eV": [2.21, 2.4], "filled_surface_states_above_valence_top_eV": 0.22, "empty_surface_states_below_conduction_bottom_eV": 0.27, "mean_tensile_surface_stress_averaged_over_directions_N_per_m": -0.5, "outer_atoms_move_out_from_slab_middle_A": [{"Cu": -0.68, "N": 0.19, "C": 0.16, "S": 0.16}, {"Cu": -0.71, "N": -0.28, "C": -0.13, "S": 0.1}]}, "measured": ["Measured on CuCSN (3-layer polytype, R3m): ionisation energy 5.72 eV (film, nanostructure, synchrotron photoemission)."], "ground_state": {"method": "r²SCAN", "program": "dft", "energy_above_hull_meV_per_atom": 286, "magnetic_order": "none"}, "run_times": {"this_property": ["The learned potential PET-OMat, first guess at the structure, which DFT may not use (4 atoms): 10 s on 4 vCPUs (AMD EPYC).", "The learned potential PET-OMat, screening and relaxations of candidate slabs, 3 runs (at most 128 atoms): from 69 s (1 face) to 4.1 min (13 faces) on 16 vCPUs (AMD EPYC), summing to 6.5 min.", "r²SCAN relaxation in a fixed cell, 4 runs (cell with vacuum): from 17 s (28 atoms, 9 k-points, 5 steps) to 32 s (60 atoms, 5 k-points, 6 steps) on 16 vCPUs (AMD EPYC), summing to 1.8 min.", "r²SCAN single point, 7 runs: from 6 s (4 atoms, 208 k-points) to 83 s (4 atoms, 4,725 k-points) on 4 vCPUs (AMD EPYC), summing to 3.1 min.", "r²SCAN single point, 6 runs (cell with vacuum): from 17 s (28 atoms, 36 k-points) to 81 s (28 atoms, 225 k-points) on 16 vCPUs (AMD EPYC), summing to 3.7 min.", "r²SCAN single point with band energies, 2 runs (cell with vacuum): 49 s (40 atoms, 16 k-points, bands at 29 k-points) and 90 s (60 atoms, 12 k-points, bands at 21 k-points) on 16 vCPUs (AMD EPYC).", "r²SCAN single point with band energies, 2 runs (4 atoms, bands at 1 k-point): 4 s (196 k-points) and 5 s (108 k-points) on 4 vCPUs (AMD EPYC).", "HSE06 single point with band energies (4 atoms, 196 k-points, bands at 1 k-point): 16 s on 16 vCPUs (Intel Xeon Platinum 8488C).", "HSE06 single point, 2 runs (cell with vacuum): 3.8 min (28 atoms, 6 k-points) and 8.4 min (40 atoms, 4 k-points) on 16 vCPUs (AMD EPYC).", "Together these used 7.4 vCPU-hours.", "These runs were for 3 cuts of its faces together."]}}